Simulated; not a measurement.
{"material": "amorphous La₆₀Ti₂₅Zr₁₀Ta₅ oxide", "nominal_atomic_percent": {"La": 22.02, "O": 63.3, "Ta": 1.83, "Ti": 9.17, "Zr": 3.67}, "how_its_cells_were_made": "The learned potential PET-MAD-S 1.6 cooled 6 melts of about 100 atoms (starting temperature 3500 to 4100 K) at 76 to 90 K/ps, with its pressure corrected to DFT's, to 45% of their starting temperature, and then to 300 K in a few ps. VASP, in r²SCAN+rVV10 without spin, then relaxed each glass's atoms and volume at 0 K. Springs kept the hot anions from pairing. So fast a quench leaves more disorder than a real glass has, and the composition may really crystallise or unmix.", "cell": "Number 6 of 6. One cell's values scatter about the glass's.", "atoms_in_the_cell": {"La": 22, "O": 62, "Ta": 2, "Ti": 9, "Zr": 3}, "structure": {"method": "A learned potential's quench, last relaxed in r²SCAN+rVV10 by our DFT code.", "cubic_cell_side_angstrom": 11.34, "positions_angstrom": {"La": [[8.14, 7.17, 4.58], [4.32, 1.67, 4.45], [5.83, 8.53, 0.99], [1.73, 10.74, 0.45], [9.7, 1.88, 8.15], [9.68, 9.27, 1.75], [7.13, 7.12, 9.18], [6.49, 4.07, 6.28], [2.03, 3.72, 6.31], [1.0, 5.59, 9.76], [9.44, 1.54, 0.57], [5.5, 0.65, 0.97], [1.68, 0.04, 6.48], [11.14, 4.87, 2.83], [6.6, 4.21, 2.34], [3.68, 9.13, 9.46], [8.49, 1.36, 4.22], [6.35, 3.42, 9.9], [1.2, 7.55, 5.61], [4.07, 6.0, 4.16], [7.54, 10.43, 7.11], [10.81, 8.72, 9.03]], "O": [[4.81, 9.69, 2.85], [3.2, 5.03, 2.28], [2.45, 4.87, 0.03], [10.81, 9.85, 6.84], [1.8, 1.9, 4.78], [6.8, 2.95, 4.28], [6.15, 9.06, 5.48], [10.59, 7.08, 1.33], [11.21, 1.47, 10.24], [4.98, 7.83, 7.65], [9.9, 9.94, 10.86], [1.17, 5.48, 4.48], [2.65, 9.19, 7.13], [8.13, 0.28, 9.26], [4.04, 10.25, 0.17], [7.75, 5.28, 10.89], [8.12, 4.72, 8.15], [5.29, 6.43, 1.95], [4.36, 2.45, 2.19], [4.94, 4.22, 0.35], [8.6, 10.23, 4.89], [7.28, 2.39, 1.1], [10.58, 4.25, 8.51], [8.42, 7.11, 6.95], [8.7, 2.85, 10.05], [1.4, 9.14, 10.19], [0.0, 6.66, 7.46], [2.11, 8.93, 2.11], [6.01, 2.33, 7.78], [10.23, 2.53, 2.87], [8.5, 9.06, 8.74], [10.34, 4.67, 0.16], [7.43, 8.8, 2.9], [2.11, 3.82, 8.74], [8.61, 5.63, 2.43], [3.06, 5.98, 6.45], [8.14, 7.83, 0.38], [9.59, 5.08, 5.56], [5.39, 5.18, 8.39], [2.52, 1.99, 11.31], [9.69, 6.51, 9.53], [2.45, 0.2, 2.73], [3.42, 1.76, 6.88], [3.42, 8.24, 4.75], [5.15, 10.56, 7.61], [2.72, 6.87, 9.05], [4.73, 7.09, 10.78], [4.2, 3.86, 5.21], [6.38, 0.36, 3.65], [3.81, 10.76, 5.23], [6.39, 9.29, 10.13], [11.01, 11.33, 1.86], [2.66, 0.3, 9.01], [1.18, 9.84, 4.6], [6.36, 5.77, 4.62], [1.36, 3.03, 2.24], [10.79, 0.47, 4.75], [10.38, 8.26, 4.3], [0.6, 1.81, 7.55], [5.14, 1.48, 10.2], [8.33, 1.27, 6.45], [7.73, 10.83, 0.77]], "Ta": [[2.92, 3.34, 1.25], [9.66, 5.7, 7.3]], "Ti": [[8.07, 10.17, 10.31], [9.31, 4.58, 9.99], [4.14, 5.8, 0.62], [4.23, 9.24, 6.19], [2.76, 9.79, 3.45], [9.05, 6.3, 0.77], [6.31, 9.9, 3.85], [10.45, 9.97, 5.08], [4.01, 6.3, 7.94]], "Zr": [[4.62, 1.01, 8.29], [0.6, 1.28, 3.25], [1.58, 1.97, 9.38]]}}, "density": {"method": "The volume that VASP's r²SCAN+rVV10 gave after the learned potential's quench.", "known_error": "It was 4% from the measured density (root mean square) in 45 oxide glasses and dense films.", "g_per_cm3": 5.82}, "thermal_conductivity": {"method": "Calculated by the harmonic theory of Allen and Feldman, in r²SCAN+rVV10 without spin, by our plane-wave PAW DFT code. That relaxed the cell's atoms again at its volume, to 0.003 eV/Å, and found its force constants by perturbation theory, at 500 eV and Γ. They were interpolated to 4×4×4 wavevectors, with the long-ranged forces of the Born charges. A mode's diffusivity sums its couplings to the others by the heat flux, and we gave that sum's delta function a Gaussian's standard deviation of 0.94 meV, which is four spacings of the lower half of the modes. The modes have Bose–Einstein statistics, and the structure is frozen at every temperature. Anharmonicity, the long free paths of sound waves, any electrons' heat and a film's interfaces are left out.", "known_error": "It usually reads low, and it failed its check on films. For about 55 bulk oxide glasses at room temperature, it gave a median 0.8 of the measured value, and 0.65 to 1.1 for eight in ten. About a quarter of those were measured as diffusivities, which we multiplied by our own heat capacities. For 19 oxide and nitride films the median was 0.8 too, but that range was 0.5 to 1.6, and it predicted the changes between one laboratory's films no better than assuming none. In–Zn and In–Ga–Zn oxides read 0.45 to 0.75, and no oxide of Hf or Zr could be checked. Other temperatures are nearly unchecked, and the cold values can be much lower still, as Si₃N₄'s was at 100 K.", "cautions": ["Some of these results are doubtful; see the notes after them."], "at_300_k_w_per_m_k": 0.759, "along_x_y_and_z_at_300_k_w_per_m_k": [0.766, 0.754, 0.756], "by_temperature_w_per_m_k": {"100 K": 0.419, "150 K": 0.553, "200 K": 0.648, "250 K": 0.713, "300 K": 0.759, "400 K": 0.815, "500 K": 0.846, "600 K": 0.864}, "notes_on_the_results": {"cautions": ["In this cell, some interpolated modes away from Γ are imaginary, and are left out."]}}, "dielectric_response": {"method": "Perturbation theory in r²SCAN+rVV10 by our DFT code, on a shifted 2×2×2 mesh, with the ions' part from the harmonic modes at Γ. One soft mode can dominate that part in a cell.", "known_error": "These weren't themselves checked against measurements. In 356 oxide cells both constants were a median 2% above those of a method in VASP, whose static constant erred by about 25% against measured oxides. That one was 1.6 to 1.8 times too high for five of nine films with much La or Zr, and only 0.4 to 0.6 of the four highest measured constants, those of Nb₂O₅, SrTa₂O₆, LaLuO₃ and a bismuth borate.", "electronic_dielectric_constant": 4.37, "static_dielectric_constant": 26.3, "mean_born_charges_e": {"La": 4.24, "O": -2.52, "Ta": 5.35, "Ti": 4.23, "Zr": 4.84}}, "run_times": ["r²SCAN+rVV10 relaxation, perturbation theory with a field and Allen–Feldman sums in our DFT code (98 atoms): 643 s on 16 vCPUs (AMD EPYC)."]}